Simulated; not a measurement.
{"formula": "Li2Ba2USe5", "space_group": "C2/m", "property": "electric field gradients and quadrupole couplings", "method": {"name": "r²SCAN+rVV10", "program": "dft", "known_error": "In our tests on 74 crystals, none a known magnet or with a U, 83 quadrupole couplings lay typically 10% from the measured ones, but small ones can be far off, and in four salts with nearly degenerate d orbitals Fe's Mössbauer splittings were mostly 1.6 to 3 times too large."}, "notes": ["The gradients are for atoms at rest. Vzz is the tensor's principal value of largest size. A coupling is the size of eQVzz/h, for the isotope's tabulated quadrupole moment Q (Stone, IAEA, INDC(NDS)-0833, 2021). A site's number counts its element's sites in the structure's order.", "Spin–orbit coupling is left out, which can move the gradients at and beside U. In our tests it moved some heavy elements' by next to nothing, and Bi's in Bi₂Se₃ by over half.", "The gradients are those of the magnetic state, whose order, uneven filling of the orbitals or slight distortion can give a site a gradient or an asymmetry that the structure's symmetry forbids. Where it makes a site's atoms differ, the largest is given. An NQR line leaves out the hyperfine field of that order, which would split it.", "The remaining notes are on the crystal's structure and ground state.", "A partly filled 5f shell has several states in r²SCAN, and a calculation can end in one that is up to 0.1 eV per atom above the lowest, with another gap and another ranking of the magnetic orders.", "The ground state's moments on uranium are the spins alone, without the orbital moments that spin–orbit coupling brings. The real moments on uranium, and their order, may be quite different, or they may vanish.", "r²SCAN puts the filled 5f levels of uranium too high and the empty ones too low, so the real gap may be much wider than r²SCAN's.", "With spin–orbit coupling a gap in r²SCAN+rVV10 is usually too narrow, so it needn't be nearer the real one than the gap without.", "r²SCAN+rVV10 can choose the wrong magnetic order, or give one to a crystal that really has none."], "caution": "Some of these results are doubtful; see the notes after them.", "structure": {"cell": {"a": 14.147, "b": 4.334, "c": 10.089, "beta": 118.52}, "sites": [["Li", "4i", 0.4269, 0, 0.6757], ["Ba", "4i", 0.1703, 0, 0.7186], ["U", "2a", 0, 0, 0], ["Se", "2d", 0, 0.5, 0.5], ["Se", "4i", 0.1585, 0, 0.3006], ["Se", "4i", 0.3917, 0, 0.0645]], "relaxed_in": "r²SCAN+rVV10", "starting_structure": "a guess, made by putting other elements into another crystal's structure, and relaxing or resizing it with learned potentials"}, "values": {"sites": {"Li": {"Vzz_1e21_V_per_m2": 0.085, "asymmetry": 0.65, "Vzz_axis": "towards a neighbouring Se", "isotope": "7Li", "quadrupole_coupling_size_MHz": 0.082, "highest_NQR_line_MHz": 0.044}, "Ba": {"Vzz_1e21_V_per_m2": 6.82, "asymmetry": 0.34, "isotope": "137Ba", "quadrupole_coupling_size_MHz": 38.9, "highest_NQR_line_MHz": 19.8}, "U": {"Vzz_1e21_V_per_m2": null}, "Se1": {"Vzz_1e21_V_per_m2": 2.1, "asymmetry": 0.83}, "Se2": {"Vzz_1e21_V_per_m2": 1.76, "asymmetry": 0.95}, "Se3": {"Vzz_1e21_V_per_m2": -1.04, "asymmetry": 0.87}}}, "ground_state": {"method": "r²SCAN+rVV10", "program": "dft", "energy_above_hull_meV_per_atom": 0, "magnetic_order": "antiferromagnetic"}, "notes_on_the_results": {"notes": ["In 10²¹ V/m², Vzz comes out as −4.13 (asymmetry 0.98) at U. That isn't given as a value, since the f shell may be partly filled, and this calculation can't be relied on for which of its orbitals are filled.", "Where the asymmetry is near 1, Vzz's sign and axis say little."]}, "run_times": {"this_property": ["r²SCAN+rVV10 single point with electric field gradients (20 atoms, 80 k-points, spin-polarised): 6.1 min on 16 vCPUs (Intel Xeon)."]}}